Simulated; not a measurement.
{"formula": "Pb2ZrTiO6", "space_group": "Cm", "property": "piezoelectric response", "method": {"name": "r²SCAN, from the Berry phases and stresses of strained cells, the Born charges and the vibrations at Γ, at 0 K", "program": "dft", "known_error": "In our tests of r²SCAN on three crystals like wurtzite, d₃₃ was 2 to 20% from the measured one, and a soft crystal's coefficients, or those whose electrons' and atoms' parts largely cancel, can be much further off."}, "notes": ["The coefficients are the independent ones of one domain, in Voigt's notation, with x along a and y in the plane of a and b. e is for a held strain, and d for a free crystal.", "The values leave out spin–orbit coupling.", "The remaining notes are on the crystal's structure and ground state.", "In a wide-gap oxide of Ti, V, Nb, Ta, Mo or W, the gap in r²SCAN is typically 0 to 15% below the measured edge of absorption, by our tests.", "With spin–orbit coupling a gap in r²SCAN is usually too narrow, so it needn't be nearer the real one than the gap without."], "caution": "Some of these results are doubtful; see the notes after them.", "values": {"largest_longitudinal_e_C_per_m2": 7.37, "largest_longitudinal_d_pC_per_N": null, "largest_shear_d_pC_per_N": null, "size_of_hydrostatic_d_pC_per_N": 21.4, "largest_longitudinal_g_mV_m_per_N": 119, "largest_thickness_coupling_k2_percent": 36.1, "largest_shear_thickness_coupling_k2_percent": 81.2, "largest_clamped_film_e31f_C_per_m2": 12.6, "largest_harvesting_figure_GPa": 84.9, "e_C_per_m2": {"e11": 3.34, "e12": 1.54, "e13": -0.51, "e15": 0.74, "e24": -1.25, "e26": 5.78, "e31": 3.86, "e32": -1.32, "e33": -6.59, "e35": 3.76}, "d_pC_per_N": null, "elastic_constants_GPa": {"C11": 146, "C12": 55.6, "C13": 99.5, "C22": 228, "C23": 96.0, "C33": 216, "C44": 72.6, "C55": 64.3, "C66": 10.5, "C15": -6.0, "C25": 8.8, "C35": 23.7, "C46": 9.8}}, "structure": {"cell": {"a": 5.962, "b": 5.804, "c": 7.983, "beta": 90.44}, "sites": [["Pb", "2a", 0, 0, 0], ["Pb", "2a", 0.001, 0, 0.5207], ["Zr", "2a", 0.4454, 0, 0.2727], ["Ti", "2a", 0.4693, 0, 0.7731], ["O", "2a", 0.3984, 0, 0.0136], ["O", "2a", 0.4001, 0, 0.5399], ["O", "4b", 0.1559, 0.2506, 0.7797], ["O", "4b", 0.1641, 0.2363, 0.2844]], "relaxed_in": "r²SCAN", "starting_structure": "a calculated one from the Alexandria database"}, "ground_state": {"method": "r²SCAN", "program": "dft", "energy_above_hull_meV_per_atom": 29, "magnetic_order": "none"}, "notes_on_the_results": {"notes": ["The longitudinal e is largest in size along (x, y, z) = (−0.22, 0.00, 0.98), at −7.37 C/m². Of that, +0.09 comes from the electrons with the atoms held, and −7.46 from the atoms' shifts, to which the vibration at 54 cm⁻¹ (49% O, 34% Pb and 11% Zr, by kinetic energy) gives −5.93.", "A plate's most nearly longitudinal thickness vibration has a coupling k² of up to 36.1%, with the plate's normal along (x, y, z) = (0.82, 0.57, −0.04). Along it, the static permittivity with the cell held is 45.3, and the stiffness against stretching is 124 GPa. A shear thickness vibration's k² is up to 81.2%, with the normal along b. Its motion is along (x, y, z) = (1.00, 0.00, −0.03), with an e of 5.81 C/m² in size and a stiffness at zero field of 9.9 GPa. The static permittivity along that normal is 89.1.", "In a film that its substrate holds in the plane, the transverse coefficient e₃₁,f, which is the charge on its faces for a stretch in the plane, is up to 12.64 C/m² in size, with the film's normal along (x, y, z) = (−0.21, 0.96, 0.16). With that normal, e₃₁,f is +12.64 C/m² for a stretch along (x, y, z) = (0.86, 0.26, −0.44), against +2.78 for one across that. Of the +12.64, −1.15 comes from the electrons with the atoms held, and +13.79 from the atoms' shifts, to which the vibration at 77 cm⁻¹ (48% O, 34% Pb and 13% Zr, by kinetic energy) gives +8.19. The harvesting figure e₃₁,f²/ε is up to 84.9 GPa, with the normal along (x, y, z) = (−0.45, 0.87, 0.19), where e₃₁,f is 10.14 C/m² in size and the film's relative permittivity is 137.", "The strain coefficients d are too unsure to count one by one, since together they would change by more than a quarter with C₁₁, C₂₂, … C₆₆ each 1 GPa stiffer and the vibrations stiffer by their likely error. Most of that change comes from the vibrations, the lowest of which is at 33 cm⁻¹. So stiffened, the largest longitudinal d would be 171 pC/N and the largest shear coefficient would be 426 pC/N. A plate's largest voltage coefficient g is less sensitive, and is 119 mV m/N in size, with the field along (x, y, z) = (0.92, 0.38, −0.11). The hydrostatic coefficient, which is the polarisation that an equal pressure on all sides gives, is less sensitive, and is 21.4 pC/N in size.", "Those oversensitive figures came out as follows: the largest longitudinal d 261.3 pC/N and the largest shear coefficient 658.2 pC/N.", "The remaining notes are on the crystal's structure and ground state.", "Another structure of this formula, one from the Materials Project in space group P4mm, lies 8 meV per atom below the crystal."]}, "run_times": {"this_property": ["r²SCAN DFPT Γ-point phonons, permittivity and Born charges with their ground state (10 atoms, 64 k-points, further k-points of its own for the field's response): 21 s on 16 vCPUs (AMD EPYC).", "r²SCAN DFPT Γ-point phonons with their ground state (10 atoms, 300 k-points): 40 s on 16 vCPUs (AMD EPYC).", "r²SCAN single point with Berry-phase polarisation, 9 runs (10 atoms, 144 k-points): 28 to 52 s each on 4 vCPUs (AMD EPYC), summing to 6.0 min.", "Together these used 40 vCPU-minutes."]}}